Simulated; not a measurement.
{"formula": "C18H38N4O7", "space_group": "C2", "property": "orbital make-up of the electronic states", "method": {"name": "r²SCAN+rVV10, with Löwdin's projections of the states", "program": "our DFT code", "known_error": "In our tests on 61 crystals, our DFT code and VASP agreed within 0.05 eV on a centre and 1 point on a share nine times in ten, but another choice of orbitals often changes a share by 10 to 60% of itself, and typically moves a centre by 0.1 eV, or by 0.3 for an early metal's d and 0.7 for a metal's p."}, "notes": ["Our DFT code projects the states on free atoms' orbitals, made orthogonal by Löwdin's method, and our own script averages over energy, so counts and shares are approximate.", "A shell's centre is the mean energy of the middle 80% of its filled states, over all its element's atoms, and its marks are the means around their 10% and 90% points. Its count includes its share of the bonds, so a formally empty shell has one too.", "Energies are from the valence-band top, and states are counted down to −12 eV. A shell may have gaps between its marks, so its centre is a mean and needn't be a level. Weight in a distant band can pull a mark far out, and the centre too.", "The shares of the highest filled and the lowest empty state are means over any states that are degenerate with them. Those within 0.3 eV can differ, since a flatter band nearby can outweigh that state.", "The rest of the states lies in shells that aren't named, such as most elements' outer s, or in no orbital, as between the atoms.", "The remaining notes are on the crystal's structure and ground state.", "In a crystal of molecules, the gap in r²SCAN+rVV10 was typically 35 to 45% narrower than by G₀W₀ in our tests."], "caution": "Some of these results are doubtful; see the notes after them.", "structure": {"cell": {"a": 31.916, "b": 6.183, "c": 5.53, "beta": 92.79}, "sites": [["C", "4c", 0.0416, 0, 0.794], ["C", "4c", 0.0782, 0.1434, 0.7308], ["C", "4c", 0.0986, 0.0655, 0.5026], ["C", "4c", 0.1016, 0.6802, 0.1697], ["C", "4c", 0.1379, 0.7708, 0.3324], ["C", "4c", 0.1665, 0.5887, 0.4325], ["C", "4c", 0.1848, 0.4352, 0.2484], ["C", "4c", 0.2099, 0.2588, 0.3835], ["C", "4c", 0.2125, 0.5522, 0.0737], ["H", "4c", 0.022, 0.5682, 0.082], ["H", "4c", 0.0147, 0.0251, 0.6674], ["H", "4c", 0.0327, 0.0383, 0.9765], ["H", "4c", 0.0346, 0.3923, 0.7625], ["H", "4c", 0.0505, 0.8306, 0.7883], ["H", "4c", 0.0631, 0.4085, 0.5087], ["H", "4c", 0.0833, 0.481, 0.7888], ["H", "4c", 0.1012, 0.1444, 0.8839], ["H", "4c", 0.1232, 0.8149, 0.6999], ["H", "4c", 0.1489, 0.4939, 0.5608], ["H", "4c", 0.1556, 0.8798, 0.2197], ["H", "4c", 0.1587, 0.3586, 0.1446], ["H", "4c", 0.1923, 0.6649, 0.5394], ["H", "4c", 0.1907, 0.1715, 0.5103], ["H", "4c", 0.1958, 0.6815, 0.9759], ["H", "4c", 0.2222, 0.1415, 0.2574], ["H", "4c", 0.2239, 0.4396, 0.9396], ["H", "4c", 0.2366, 0.3297, 0.4866], ["H", "4c", 0.2399, 0.6217, 0.1717], ["O", "2a", 0, 0.4785, 0], ["O", "4c", 0.0667, 0.6478, 0.2559], ["O", "4c", 0.0919, 0.1574, 0.3069], ["O", "4c", 0.1112, 0.641, 0.9541], ["N", "4c", 0.0636, 0.3692, 0.6904], ["N", "4c", 0.1231, 0.8912, 0.5359]], "relaxed_in": "r²SCAN+rVV10", "starting_structure": "a measured one from the Crystallography Open Database"}, "values": {"filled_shells": {"C 2p": {"electrons_per_atom": 2.8, "centre_eV": -4.5, "lower_mark_eV": -8.6, "upper_mark_eV": -2.0}, "H 1s": {"electrons_per_atom": 0.7, "centre_eV": -5.27, "lower_mark_eV": -10.4, "upper_mark_eV": -2.1}, "O 2p": {"electrons_per_atom": 4.8, "centre_eV": -2.79, "lower_mark_eV": -6.9, "upper_mark_eV": -0.3}, "N 2p": {"electrons_per_atom": 3.9, "centre_eV": -6.07, "lower_mark_eV": -9.4, "upper_mark_eV": -0.8}}, "shares_within_0.3_eV_of_the_valence_band_top_percent": {"O 2p": 51, "N 2p": 24, "C 2p": 16, "H 1s": 5, "the rest": 5}, "shares_within_0.3_eV_of_the_conduction_band_bottom_percent": {"C 2p": 49, "O 2p": 21, "N 2p": 10, "H 1s": 9, "the rest": 12}, "shares_of_the_highest_filled_state_percent": {"O 2p": 49, "N 2p": 26, "C 2p": 16, "H 1s": 4, "the rest": 4}, "shares_of_the_lowest_empty_state_percent": {"C 2p": 50, "O 2p": 21, "N 2p": 10, "H 1s": 8, "the rest": 11}}, "ground_state": {"method": "r²SCAN+rVV10", "program": "our DFT code", "energy_above_hull_meV_per_atom": 85, "magnetic_order": "none"}, "notes_on_the_results": {"notes": ["What a shell has below the lowest energy that is counted, as in the 2s bands of N, O and F, is left out, so its count can be short. That limit may run through a band here, so the marks and centres of H 1s may depend on it.", "The remaining notes are on the crystal's structure and ground state.", "Its volume ends 7% smaller than in the measured structure from which it began. The calculation leaves out thermal and zero-point expansion."]}, "run_times": {"this_property": ["Our DFT code, r²SCAN+rVV10 single point with density of states (67 atoms, 80 k-points, 810-point k-mesh for the density of states): 2.8 min on 16 vCPUs (AMD EPYC)."]}}